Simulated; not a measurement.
{"formula": "Cd4MnSe5", "space_group": "I-4", "property": "magnetic ground state among collinear orders", "method": {"name": "r²SCAN+rVV10", "program": "dft", "known_error": "On insulators without a U in our tests, it told rightly whether a magnet has a net moment or is an antiferromagnet in 124 of 135, missed measured ordered moments by 0.4 μB on average, and gave an order to 9 of 22 that really have none. Its competing phases and elements may have used any of our builds. Put on one zero, their energies agreed within 0.13 meV per atom in nine of ten, but about one magnetic run in fifty ended in another state."}, "notes": ["The moments are spins alone, and a site's is that within a sphere whose radius is about 0.4 of its atom's shortest bond.", "Without a U, the gap in r²SCAN+rVV10 of a compound with moments on an open d shell can be several times too narrow."], "caution": "Some of these results are doubtful; see the notes after them.", "values": {"magnetic_order": "antiferromagnetic", "kind_of_order_is_decided_in_this_method": true, "net_moment_μB_per_formula_unit": 0.0, "site_moments_μB": {"Mn": [4.29, -4.29]}, "list_of_orders": [{"order": "the ground state's order (spins opposed in none of the Mn–Mn pairs at 6.05 Å and all at 7.41 Å)", "energy_meV_per_magnetic_atom": -4.0}, {"order": "spins opposed in none of the Mn–Mn pairs at 6.05 Å and half at 7.41 Å", "energy_meV_per_magnetic_atom": -2.8}, {"order": "spins opposed in all of the Mn–Mn pairs at 6.05 Å and half at 7.41 Å", "energy_meV_per_magnetic_atom": -2.4}, {"order": "parallel spins", "energy_meV_per_magnetic_atom": 0}]}, "structure": {"cell": {"a": 9.559, "c": 6.05}, "sites": [["Cd", "8g", 0.1006, 0.2977, 0.5007], ["Mn", "2a", 0, 0, 0], ["Se", "2c", 0, 0.5, 0.25], ["Se", "8g", 0.0961, 0.8062, 0.7599]], "relaxed_in": "r²SCAN+rVV10", "starting_structure": "a calculated one, made by putting other elements into a structure from the Materials Project or the Crystallography Open Database and relaxing it with the learned potential PET-OMat"}, "ground_state": {"method": "r²SCAN+rVV10", "program": "dft", "energy_above_hull_meV_per_atom": 9}, "notes_on_the_results": {"notes": ["By their coarse meshes of k-points, the list's energies can be several meV off.", "Spins are parallel out to 6.05 Å, and opposed in all of the Mn–Mn pairs at 7.41 Å and in none at 9.56 Å. The spins form alternating (100) layers, 4.8 Å apart. With its spins parallel, the net moment is 5.00 μB per formula unit, which counts the spin outside the spheres too.", "This is the lowest state found from four collinear starts. The list's distances and energies, per Mn, are from rougher runs with fewer k-points, on the structure relaxed from parallel spins. With the full k-points, and relaxed only where that promised a gain, this state lies 3.9 meV per Mn below parallel spins. Relaxing this order promised next to no gain, so its structure is the one to which the parallel start relaxed."]}}